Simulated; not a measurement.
{"formula": "Zr3Rh2Cu", "space_group": "P4/mmm", "property": "orbital make-up of the electronic states", "method": {"name": "r²SCAN, with Löwdin's projections of the states", "program": "our DFT code", "known_error": "In our tests on 61 crystals, our DFT code and VASP agreed within 0.05 eV on a centre and 1 point on a share nine times in ten, but another choice of orbitals often changes a share by 10 to 60% of itself, and typically moves a centre by 0.1 eV, or by 0.3 for an early metal's d and 0.7 for a metal's p."}, "notes": ["Our DFT code projects the states on free atoms' orbitals, made orthogonal by Löwdin's method, and our own script averages over energy, so counts and shares are approximate.", "A shell's centre is the mean energy of the middle 80% of its filled states, over all its element's atoms, and its marks are the means around their 10% and 90% points. Its count includes its share of the bonds, so a formally empty shell has one too.", "Energies are from the Fermi level, and states are counted down to −12 eV, or −17 for Zr 4d. A shell may have gaps between its marks, so its centre is a mean and needn't be a level. Weight in a distant band can pull a mark far out, and the centre too.", "Densities of states are of both spins, and are converged to about 5%, except beside narrow peaks and in dips. Those at the Fermi level are averaged over about 0.1 eV, so beside a steep edge they take in its tail.", "The rest of the states lies in shells that aren't named, such as most elements' outer s, or in no orbital, as between the atoms. Most metals' empty p shells aren't projected on, so their neighbours' counts and shares take in part of that weight."], "structure": {"cell": {"a": 3.304, "c": 9.629}, "sites": [["Zr", "1a", 0, 0, 0], ["Zr", "2g", 0, 0, 0.3339], ["Rh", "2h", 0.5, 0.5, 0.1663], ["Cu", "1d", 0.5, 0.5, 0.5]], "relaxed_in": "r²SCAN", "starting_structure": "a calculated one from the Alexandria database"}, "values": {"filled_shells": {"Zr 4d": {"electrons_per_atom": 3.0, "centre_eV": -2.63, "lower_mark_eV": -4.6, "upper_mark_eV": -0.4}, "Rh 4d": {"electrons_per_atom": 8.3, "centre_eV": -3.25, "lower_mark_eV": -4.5, "upper_mark_eV": -1.6}, "Cu 3d": {"electrons_per_atom": 9.6, "centre_eV": -3.3, "lower_mark_eV": -4.0, "upper_mark_eV": -2.3}}, "states_at_the_fermi_level_per_eV_per_atom": 0.76, "mean_states_per_eV_per_atom_in_ranges_from_the_fermi_level": {"−1.5 to 0 eV": 0.63, "−0.3 to 0 eV": 0.71, "0 to 0.3 eV": 0.86, "0 to 1.5 eV": 1.1}, "shares_at_the_fermi_level_percent": {"Zr 4d": 59, "Rh 4d": 22, "Cu 3d": 5, "the rest": 15}, "states_at_the_fermi_level_per_eV_per_atom_of_its_element": {"Zr 4d": 0.9, "Rh 4d": 0.49, "Cu 3d": 0.22}}, "ground_state": {"method": "r²SCAN", "program": "our DFT code", "energy_above_hull_meV_per_atom": 63, "magnetic_order": "none"}, "notes_on_the_results": {"notes": ["Within 1.5 eV of the Fermi level the density of states, per eV and atom and averaged over about 0.1 eV, is highest (1.40) at +1.25 eV. Within 1.5 eV of the Fermi level it is lowest (0.34) at the lower end of that range."]}, "run_times": {"this_property": ["Our DFT code, r²SCAN single point with density of states (6 atoms, 484 k-points, 2,800-point k-mesh for the density of states): 51 s on 4 vCPUs (Intel Xeon)."]}}